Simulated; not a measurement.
{"formula": "Co2TiO4", "space_group": "Imma", "property": "lattice thermal conductivity", "of": {"temperature_K": 300}, "method": {"name": "harmonic phonons by finite displacements in r²SCAN+U", "program": "Our DFT code for the forces and phonopy 4.13 for the interpolation, with our own scripts for the force constants and sums", "known_error": "In our tests of r²SCAN, 11 of 136 crystals with a measured structure had an imaginary mode, and in 7 crystals whose lowest mode was at 20i to 73i cm⁻¹, VASP's lay within 9 cm⁻¹ of it."}, "notes": ["Wavevectors q are in the reciprocal axes of the conventional cell.", "The remaining notes are on the crystal's structure and ground state.", "In our tests on oxides, the gap in r²SCAN with a U missed measured ones by 0.5 eV on average, and was about as often too wide as too narrow.", "r²SCAN+U can choose the wrong magnetic order, or give one to a crystal that really has none."], "caution": "Some of these results are doubtful; see the notes after them.", "values": {"conductivity_W_per_m_K": null}, "structure": {"cell": {"a": 5.912, "b": 5.987, "c": 8.576}, "sites": [["Co", "4c", 0.25, 0.25, 0.25], ["Co", "4e", 0, 0.25, 0.6365], ["Ti", "4a", 0, 0, 0], ["O", "8h", 0, 0.012, 0.2269], ["O", "8i", 0.2228, 0.25, 0.9991]], "relaxed_in": "r²SCAN+U (U = 2.3 eV on Co and 1.4 eV on Ti)", "starting_structure": "a calculated one from the Materials Project"}, "ground_state": {"method": "r²SCAN+U", "program": "our DFT code", "energy_above_hull_meV_per_atom": 15, "magnetic_order": "ferrimagnetic"}, "notes_on_the_results": {"notes": ["No conductivity was calculated, since the Boltzmann equation needs every phonon to be real.", "There are imaginary modes at 1 of the 5 wavevectors that were calculated. The lowest calculated mode is 116i cm⁻¹ at the zone-boundary point q = (0, 0, 1). It has 64% of its kinetic energy on Ti, 23% on O and 13% on Co. Ti moves furthest. So the crystal would distort at 0 K, unless zero-point motion prevents it. Heat can make such a structure stable, which harmonic phonons can't show.", "The remaining notes are on the crystal's structure and ground state.", "The crystal lies 15 meV per atom above another structure of this formula, one built by analogy with a form of Mn₂TiO₄, in space group P4_322.", "In rougher runs, whose k-points may differ, another magnetic order lies only 0.8 meV per Co above the one that is given, and has a gap in r²SCAN+U that is about 0.4 eV wider."]}, "run_times": {"this_property": ["Our DFT code, r²SCAN+U single point (14 atoms, 6×6×6 k-mesh, spin-polarised): 37 s on 4 vCPUs (AMD EPYC).", "Our DFT code, r²SCAN+U single point, 64 runs (spin-polarised): from 38 s (14 atoms, 6×6×6 k-mesh) to 3.3 min (28 atoms, 108 k-points) on 16 vCPUs, summing to 1.9 h.", "Our DFT code, PBEsol+U single point, 6 runs (14 atoms, spin-polarised): from 5 s (48 k-points, light settings) to 21 s (384 k-points) on 4 vCPUs, summing to 65 s.", "Our DFT code, PBEsol+U search for the lowest filling of the orbitals, 2 runs (14 atoms, 16 k-points, spin-polarised, light settings): 4 to 44 s each on 4 vCPUs (Intel Xeon).", "Our DFT code, PBEsol+U relaxation (14 atoms, 5×5×5 k-mesh, spin-polarised, 5 steps): 11 s on 16 vCPUs (AMD EPYC).", "Our DFT code, PBEsol+U single point with band energies (14 atoms, 245 k-points, bands at 155 k-points, spin-polarised): 19 s on 16 vCPUs (AMD EPYC).", "Our DFT code, PBEsol+U single point with band energies, 2 runs (14 atoms, 245 k-points, spin-polarised): 14 s (bands at 15 k-points) and 17 s (bands at 17 k-points) on 4 vCPUs (Intel Xeon).", "Our DFT code, PBEsol+U DFPT permittivity and Born charges with their ground state (14 atoms, 144 k-points, further k-points of its own for the field's response, spin-polarised): 2.4 min on 16 vCPUs (AMD EPYC).", "phonopy, phonon spectrum and thermal properties from given force constants (14 atoms): 9 s on 4 vCPUs (AMD EPYC).", "phonopy, phonon density of states from given force constants (14 atoms): 5 s on 4 vCPUs (AMD EPYC).", "Together these used 31 vCPU-hours."]}}